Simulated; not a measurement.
{"formula": "LaY4", "space_group": "I4/m", "property": "electric field gradients and quadrupole couplings", "method": {"name": "r²SCAN", "program": "dft", "known_error": "These runs use the DFT code's usual PAW data, as the ground state did."}, "notes": ["The gradients are for atoms at rest. Vzz is the tensor's principal value of largest size. A coupling is the size of eQVzz/h, for the isotope's tabulated quadrupole moment Q (Stone, IAEA, INDC(NDS)-0833, 2021)."], "caution": "Some of these results are doubtful; see the notes after them.", "values": {"sites": {"La": {"Vzz_1e21_V_per_m2": 1.52, "asymmetry": 0.96, "Vzz_axis": "at right angles to c", "isotope": "139La", "quadrupole_coupling_size_MHz": 7.59, "highest_NQR_line_MHz": 1.47}, "Y": {"Vzz_1e21_V_per_m2": -2.78, "asymmetry": 0.75}}}, "structure": {"cell": {"a": 8.145, "c": 5.184}, "sites": [["La", "2a", 0, 0, 0], ["Y", "8h", 0.2007, 0.4008, 0]], "relaxed_in": "r²SCAN", "starting_structure": "a calculated one from the Alexandria database"}, "ground_state": {"method": "r²SCAN", "program": "dft", "energy_above_hull_meV_per_atom": 75, "magnetic_order": "antiferromagnetic"}, "notes_on_the_results": {"notes": ["At Y, a coarser mesh of k-points may change the gradient by up to a quarter, or by 0.04 × 10²¹ V/m² where it is small.", "The gradients are those of the magnetic state, whose order, uneven filling of the orbitals or slight distortion can give a site a gradient or an asymmetry that the structure's symmetry forbids. Where it makes a site's atoms differ, the largest is given. Vzz runs from −2.78 to −1.89 at Y. An NQR line leaves out the hyperfine field of that order, which would split it.", "Where the asymmetry is near 1, Vzz's sign and axis say little.", "The remaining notes are on the crystal's structure and ground state.", "DFT often gives a metal weak moments that the real one lacks, so this one's may not be real.", "In its magnetic order, a distortion strains the crystal by up to 0.6%, which is averaged out in the structure that is given."]}, "run_times": {"this_property": ["r²SCAN single point with electric field gradients (5 atoms, 2,400 k-points, spin-polarised): 7.9 min on 16 vCPUs (Intel Xeon).", "r²SCAN single point with electric field gradients on a coarser k-mesh as a check (5 atoms, 1,152 k-points, spin-polarised): 4.4 min on 16 vCPUs (Intel Xeon).", "Together these used 3.3 vCPU-hours."]}}